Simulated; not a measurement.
{"step": "AlClI2* → AlI2* + Cl*", "face": "θ-CuAl₂(001)", "about": "Part of a network of reactions for the thermal atomic layer deposition of CuAl2 on itself. The slab was cut from the crystal at rev-vdW-DF2's lattice (a = 6.044, c = 4.870 Å), and is 7.1 Å thick, with its lowest 55% of atoms held and Al outermost. In rev-vdW-DF2 it had the lowest surface energy of 29 endings of 9 low-index faces that aren't polar, each in its smallest cell, at chemical potentials midway between those of the film's equilibria with its two neighbouring solids. In rev-vdW-DF2's tests of this slab with Cl, CO and an adatom, a finer k-mesh than the energies' moved an energy of adsorption by up to 0.07 eV (5.8%), a wider cell (where the site was the same) by 0.02 eV (1.8%), and more held layers by 0.10 eV (8.0%), where the percentages are of those energies' mean size. The film is taken to be this form of the crystal, though it may grow in another, or be amorphous.", "method": "Plane-wave PAW DFT in our DFT code. rev-vdW-DF2 made the structures and vibrations, from starts that learned potentials proposed, and r²SCAN+rVV10, optB88-vdW and RPBE are single points on those structures. optB88-vdW is close kin to rev-vdW-DF2, so their agreement shows little, and RPBE has no dispersion, so it binds large fragments too weakly. A star marks what is adsorbed. Each fragment is alone in its cell on a clean face, where a film that grows is crowded and rough. Energies are electronic, with no zero-point energy unless they say so. The slab is Al64Cu24, with its lowest 48 atoms held, in a cell of 1.46 nm² by 25 Å, with a dipole correction. Its k-mesh is 3×3 for structures and 3×3 for energies, which are extrapolated from a Gaussian smearing of 0.2 eV. Each energy had a search for lower electronic states. rev-vdW-DF2's also tested for a magnet, and the other methods have spin only where it found one. Wavenumbers are with the slab held still, so by the reduced mass the stretch of a bond to one of its atoms is too low, by up to about half where that atom is much the lighter. Reactants and products are each at their lowest found, and apart, from runs that aren't among those timed here. Free molecules and solids were relaxed in rev-vdW-DF2 too, in cells and meshes of their own, and each method has one cutoff for them and the slab. Atoms count as bonded within 1.22 times the sum of their covalent radii plus 0.1 Å, and hollows of different stacking aren't told apart.", "search": "The learned potential PET-MAD began 18 scans and 40 guesses with the bonds half made, and refined the lowest, which it also tried at 24 other places. Another learned potential climbed from 32 copies of the lowest tops. DFT tried 4 of the lowest paths, and a lower one may exist. Moves between sites and conformers are taken to be faster than the step. One calculator jumped between all these structures, which is the likely cause of any warning on its trajectory's energy.", "known_errors": ["Against 15 barriers of small molecules on Ru, Rh, Ir and NiAl, derived from measurements (three are those of functionals that match molecular beams, one of them RPBE), the mean absolute error was 0.41 eV (46% of the mean size) in rev-vdW-DF2, 0.50 (55%) in r²SCAN+rVV10, 0.35 (39%) in optB88-vdW and 0.16 (18%) in RPBE. On average rev-vdW-DF2 put the 7 from the gas 0.56 eV (77%) too low, the 5 splittings on the surface 0.29 eV (31%) too low and the 3 recombinations 0.28 eV (22%) too high. In rev-vdW-DF2, 29 differences between them of over 0.2 eV (0.87 on average) were 58% off, and 86% had the right sign. So rev-vdW-DF2 missed our pass mark (0.2 eV and 25%, with differences under 50% off and 85% right in sign). RPBE met it. Trends between faces are barely tested. No measured case had a halogen, a precursor or a large ligand, or was on Mo or a silicide.", "In all 26 whole reactions that were checked against tabulated enthalpies (of metal halides, carbonyls and RuO₄), all four methods put the way from the gaseous precursor to the film too far uphill, by a mean 1.6 to 1.9 eV a molecule (47% to 57% of the mean size). Their spread doesn't show this error, and how it's shared among the steps is unknown.", "A random 162 steps were searched again on PET-MAD alone, about three times as hard and from another seed. In rev-vdW-DF2 its top was over 0.1 eV lower (about 14% of a typical barrier) in 24, and that much higher in 11. Only 10 of the lower ones were converged saddles that lead to the products, and those were at most 0.5 eV lower.", "As a test of the program alone, VASP made r²SCAN+rVV10 single points on the same structures for 1099 steps of smaller fragments without spin. Its barriers differed from our DFT code's by a mean 0.004 eV (0.6% of their mean size), and by at most 0.03."], "outcome": "The top is a saddle that was converged on DFT's forces, with a negative curvature along its mode. DFT relaxations from its two sides gave the structures before and after it. Those could stop at 0.05 eV/Å, so either may be a shelf and no true minimum.", "top_above_the_reactants_eV": {"rev-vdW-DF2": 0.33, "r²SCAN+rVV10": 0.39, "optB88-vdW": 0.34, "RPBE": 0.34, "range": "0.06 eV, 17% of their mean size (0.06 eV without RPBE)"}, "top_above_the_free_molecule_eV": {"rev-vdW-DF2": -1.78, "r²SCAN+rVV10": -1.68, "optB88-vdW": -1.87, "RPBE": -0.95, "range": "0.92 eV, 59% of their mean size (0.19 eV without RPBE)", "signs": "agree"}, "reaction_energy_eV": {"rev-vdW-DF2": -0.01, "r²SCAN+rVV10": 0.0, "optB88-vdW": -0.05, "RPBE": 0.02, "range": "0.07 eV, of values near zero (0.05 eV without RPBE)", "signs": "too near zero to tell"}, "rates": {"about": "By transition-state theory, at kT/h over the highest in free energy of the top and the two sides, with no tunnelling, diffusion or count of equivalent paths. Where two fragments meet, a constant is per site, and is to be multiplied by both coverages. The adsorbate's atoms vibrate harmonically on a rigid slab, with imaginary modes and those under 50 cm⁻¹ raised to that, which understates the entropy of what is loosely bound.", "°C": [200, 300, 400], "forward": {"rev-vdW-DF2_zero_point_change_to_the_top_eV": -0.01, "rev-vdW-DF2_prefactor_over_the_top_at_300_°C_per_s": "3.3e+12", "log10_rate_constant_per_s": {"rev-vdW-DF2": [9.1, 9.7, 10.1], "r²SCAN+rVV10": [8.5, 9.2, 9.7], "optB88-vdW": [9.1, 9.7, 10.1], "RPBE": [9.0, 9.6, 10.1], "range": [0.6, 0.5, 0.4], "range_without_RPBE": [0.6, 0.5, 0.4]}}, "backward": {"rev-vdW-DF2_zero_point_change_to_the_top_eV": -0.01, "rev-vdW-DF2_prefactor_over_the_top_at_300_°C_per_s": "2.1e+12", "log10_rate_constant_per_s": {"rev-vdW-DF2": [8.8, 9.4, 9.8], "r²SCAN+rVV10": [8.2, 8.9, 9.5], "optB88-vdW": [8.3, 9.0, 9.5], "RPBE": [9.0, 9.6, 10.0], "range": [0.8, 0.7, 0.5], "range_without_RPBE": [0.6, 0.5, 0.3]}}, "from_the_gas": {"about": "Of an ideal gas that is trapped at every collision, and then either leaves or takes this step, on 15 sites a nm².", "collisions_per_site_and_s_at_10_Pa": [4500.0, 4100.0, 3800.0], "log10_chance_per_collision": {"rev-vdW-DF2": [0.0, 0.0, 0.0], "r²SCAN+rVV10": [0.0, 0.0, 0.0], "optB88-vdW": [0.0, 0.0, 0.0], "RPBE": [0.0, 0.0, 0.0], "range": [0.0, 0.0, 0.0], "range_without_RPBE": [0.0, 0.0, 0.0]}}}, "in_rev-vdW-DF2": {"apart": {"AlClI2*": "Al to 1 Al; I to 1 Al (×2)", "AlI2*": "Al to 2 Al; I to 1 Al (×2)", "Cl*": "Cl to 1 Al"}, "along_the_path": {"before": {"eV_against_the_top_on_the_structures_mesh": -0.25, "parting_Al1–Cl2_Å": 2.33, "bonded": "Al to 1 Al; Cl to 1 Al; I to 1 Al"}, "top": {"eV_against_the_top_on_the_structures_mesh": 0.0, "parting_Al1–Cl2_Å": 3.1, "bonded": "Al to 2 Al; Cl to 1 Al; I to 1 Al"}, "after": {"eV_against_the_top_on_the_structures_mesh": -0.14, "parting_Al1–Cl2_Å": 4.06, "bonded": "Al to 3 Al; Cl to 1 Al; I to 1 Al"}}, "at_the_top": {"bonds_to_the_slab_Å": {"Al1–Al(s)": [2.53, 3.15], "Cl2–Al(s)": [2.24], "I4–Al(s)": [2.86]}, "own_bonds_Å": {"Al1–I3": 2.53, "Al1–I4": 2.68}, "bader_charge_e": -1.39, "bader_charges_e": {"Al1": 0.87, "Cl2": -0.83, "I3": -0.71, "I4": -0.71}, "work_function_eV": {"clean": 4.06, "with_it": 4.69}, "largest_move_of_a_slab_atom_Å": 0.46, "wavenumbers_cm-1": "69i 18 21 31 46 68 74 86 96 250 275 356", "structure_Å": "Al1 0.00 0.00 2.37; Cl2 0.09 -3.09 2.55; I3 1.27 1.17 4.21; I4 -2.61 -0.17 2.98; Al(s) -2.24 0.29 0.18; Al(s) 0.87 -0.66 0.08; Al(s) -0.13 -3.60 0.39"}}, "notes": ["No barrier was sought between the gas and its adsorbed state."], "run_times": ["a search for a fragment's poses with the learned potential PET-MAD (92 atoms): 340 s on 16 vCPUs (AMD EPYC).", "a search for a step's saddles with the learned potential PET-MAD (92 atoms): 904 s on 16 vCPUs (AMD EPYC).", "rev-vdW-DF2 search for a saddle and its ends in our DFT code, with the learned potential PET-MAD choosing the steps, 2 runs (92 atoms): 687 to 1,305 s each on 16 vCPUs (AMD EPYC).", "rev-vdW-DF2 relaxation of a slab in our DFT code (88 atoms): 45 s on 16 vCPUs (AMD EPYC).", "rev-vdW-DF2 single point on a slab in our DFT code, with a search for lower electronic states, 3 runs (88 to 92 atoms): 29 to 306 s each on 16 vCPUs (AMD EPYC).", "r²SCAN+rVV10 single point on a slab in our DFT code, with a search for lower electronic states, 2 runs (88 to 92 atoms): 112 to 177 s each on 16 vCPUs (AMD EPYC).", "optB88-vdW single point on a slab in our DFT code, with a search for lower electronic states, 2 runs (88 to 92 atoms): 32 to 62 s each on 16 vCPUs (AMD EPYC).", "RPBE single point on a slab in our DFT code, with a search for lower electronic states, 2 runs (88 to 92 atoms): 34 to 55 s each on 16 vCPUs (AMD EPYC).", "searches for saddles and their ends with a learned potential, and not DFT (92 atoms): 5 s on one shared H100.", "rev-vdW-DF2 force constants of an adsorbate by finite differences in our DFT code (92 atoms): 694 s on 16 vCPUs (AMD EPYC)."]}